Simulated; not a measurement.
{"formula": "K2Sb4S7", "space_group": "C2/c", "property": "band gap", "method": {"name": "HSE06, without phonons or spin–orbit coupling, but for the values that name the coupling", "program": "dft", "known_error": "In our tests on 150 semiconductors to which it gave 1 to 4 eV, HSE06 missed the measured gap by 0.3 eV on average, and was up to about 1 eV too narrow in ionic ones."}, "notes": ["HSE06's band edges were sought on its k-mesh, at points where the ground state's bands lie at or near their edges, and where its own levels pointed to a narrower gap. So a place that symmetry doesn't fix is usually taken from those bands, and is only rough.", "The change that spin–orbit coupling makes to the gap is from HSE06 made self-consistent with it.", "Coordinates of k are in the reciprocal axes of the conventional cell."], "caution": "The crystal's structure or ground state is in some doubt; see the notes after the results.", "values": {"band_gap_eV": 2.08, "gap_type": "indirect", "valence_top_at": "Γ", "conduction_bottom_at": "near k = (1, 0, −0.38)", "least_direct_gap_eV": 2.31, "least_direct_gap_at": "near k = (0.89, 0.18, 0.23)", "band_gap_with_spin_orbit_eV": 2.06, "least_direct_gap_with_spin_orbit_eV": 2.29}, "structure": {"cell": {"a": 10.029, "b": 7.959, "c": 17.611, "beta": 95.43}, "sites": [["K", "8f", 0.1647, 0.1141, 0.2049], ["Sb", "8f", 0.0059, 0.375, 0.6189], ["Sb", "8f", 0.1722, 0.0273, 0.4675], ["S", "4e", 0, 0.491, 0.25], ["S", "8f", 0.0264, 0.2037, 0.0392], ["S", "8f", 0.1158, 0.1249, 0.8436], ["S", "8f", 0.2274, 0.2477, 0.6293]], "relaxed_in": "r²SCAN+rVV10", "starting_structure": "a measured one from the Crystallography Open Database"}, "ground_state": {"method": "r²SCAN+rVV10", "program": "dft", "energy_above_hull_meV_per_atom": 0, "band_gap_eV": 1.6, "band_gap_with_spin_orbit_eV": 1.58, "magnetic_order": "none"}, "notes_on_the_results": {"notes": ["The remaining notes are on the crystal's structure and ground state.", "Learned potentials relaxed some other structures of this formula and put them higher, and DFT didn't calculate them, so one may still be lower."]}, "run_times": {"this_property": ["HSE06 single point with band energies (26 atoms, 16 k-points, bands at 2 k-points): 94 s on 32 vCPUs (AMD EPYC).", "HSE06 single point with band energies (26 atoms, 9 k-points, bands at 2 k-points): 2.5 min on 16 vCPUs (Intel Xeon).", "HSE06+SOC single point with band energies (26 atoms, 9 k-points, bands at 2 k-points): 27 min on 8 vCPUs (AMD EPYC).", "Together these used 5.2 vCPU-hours."]}}